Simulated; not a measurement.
{"formula": "FeCo3", "space_group": "I4/mmm", "property": "Bader charges", "method": {"name": "r²SCAN, with Bader's analysis of the density", "program": "our DFT code", "known_error": "In our tests on over 100 crystals, our DFT code's and VASP's mean charges of an element differed by 0.01 e in the median, and by about 0.3 e at most, in perchlorates, where our DFT code's match a calculation with all the electrons."}, "notes": ["A Bader charge is not an oxidation state: in a salt it's usually smaller, and in an alloy it also counts how the atoms share the space.", "Our own script averages the atoms' charges, and gives any maximum of the density on a bond between two like atoms of a non-metal or metalloid to those atoms.", "Electrons between the atoms, as in an electride, count as an atom's unless the density has a maximum there.", "The remaining notes are on the crystal's structure and ground state.", "r²SCAN puts the magnetic metals Cr, Fe and Co too low in energy beside many of their compounds, so one that has been made can seem unstable, most of all where that element is among its competing phases.", "r²SCAN can give a metal moments that are too large, or that the real one lacks, and can choose the wrong order."], "values": {"mean_charges_e": {"Fe": 0.28, "Co": -0.09}, "mean_basin_volumes_Å3": {"Fe": 10.6, "Co": 11.2}}, "structure": {"cell": {"a": 3.529, "c": 14.196}, "sites": [["Fe", "4e", 0, 0, 0.1234], ["Co", "4c", 0, 0.5, 0], ["Co", "4d", 0, 0.5, 0.25], ["Co", "4e", 0, 0, 0.3734]], "relaxed_in": "r²SCAN", "starting_structure": "a calculated one from the Alexandria database"}, "ground_state": {"method": "r²SCAN", "program": "our DFT code", "energy_above_hull_meV_per_atom": 101, "magnetic_order": "ferromagnetic"}, "run_times": {"this_property": ["Our DFT code, r²SCAN single point with Bader charges (8 atoms, 1,125 k-points, spin-polarised): 68 s on 4 vCPUs (AMD EPYC)."]}}